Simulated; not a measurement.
{"formula": "Hf2MnCo", "space_group": "Fm-3m", "property": "magnetic moments under pressure", "method": {"name": "r²SCAN, from cells of slightly less and more volume with the shape and atoms relaxed, at 0 K", "program": "dft", "known_error": "In our tests of r²SCAN on three strongly magnetic metals, the net moment's fall with pressure was within 12% of the measured one in two of them, but three times too small in YFe₂, and in 29 crystals whose d ln m/d ln V was 1 or more, another meta-GGA found no magnetic order in half, and typically differed by a factor of two in the rest."}, "notes": ["The values leave out spin–orbit coupling.", "The remaining notes are on the crystal's structure and ground state.", "r²SCAN puts the magnetic metals Cr, Fe and Co too low in energy beside many of their compounds, so one that has been made can seem unstable, most of all where that element is among its competing phases.", "r²SCAN can give a metal moments that are too large, or that the real one lacks, and can choose the wrong order."], "caution": "The crystal's structure or ground state is in some doubt; see the notes after the results.", "structure": {"cell": {"a": 6.289}, "sites": [["Hf", "8c", 0.25, 0.25, 0.25], ["Mn", "4a", 0, 0, 0], ["Co", "4b", 0.5, 0.5, 0.5]], "relaxed_in": "r²SCAN", "starting_structure": "a calculated one from the Alexandria database"}, "values": {"log_moment_slope_with_log_volume": 2.71, "hydrostatic_bulk_modulus_GPa": 163}, "ground_state": {"method": "r²SCAN", "program": "dft", "energy_above_hull_meV_per_atom": 85, "magnetic_order": "antiferromagnetic"}, "notes_on_the_results": {"notes": ["With 2% less and more volume (steps of 0.02 in ln V), and the shape and atoms relaxed, in the same magnetic order, the pressure changes by +3.40 and −3.12 GPa, which is a bulk modulus of 163 GPa.", "The integral of the spin density's size, which is 0.52 μB per atom, changes by −5.20% when squeezed and by +5.66% when stretched, so d ln m/d ln V is 2.71.", "The remaining notes are on the crystal's structure and ground state.", "Another structure of this formula, one from Alexandria in space group P4/mmm, lies 19 meV per atom below the crystal."]}, "run_times": {"this_property": ["r²SCAN relaxation in a fixed cell, 5 runs (8 atoms, 720 k-points, spin-polarised, 1 step): 23 to 47 s each on 16 vCPUs (Intel Xeon), summing to 2.6 min."]}}